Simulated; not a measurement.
{"formula": "Tl2SnCl2F2", "space_group": "I4/mmm", "property": "spin–orbit splittings at the band edges", "method": {"name": "r²SCAN with spin–orbit coupling", "program": "dft", "known_error": "In our tests on 11 semiconductors with no atom heavier than tellurium, r²SCAN's split-off energies were typically 5% under the measured ones (in Carrier and Wei, arXiv:cond-mat/0403409), while its gaps are usually too narrow, and its spin splittings have had only one test against measurement (Sakano et al., arXiv:1205.3005)."}, "notes": ["The bands, and so the gap, were made self-consistent with spin–orbit coupling, with no atom moved.", "The crystal has an inversion, which with time reversal keeps every level twofold, so no band's spins are split.", "Coordinates of k are in the reciprocal axes of the conventional cell.", "The remaining notes are on the crystal's structure and ground state.", "Without spin–orbit coupling, the gap in r²SCAN+rVV10 of a halide of Tl or Pb is typically about 10% too narrow.", "With spin–orbit coupling a gap in r²SCAN+rVV10 is usually too narrow, so it needn't be nearer the real one than the gap without."], "structure": {"cell": {"a": 4.603, "c": 16.309}, "sites": [["Tl", "4e", 0, 0, 0.3632], ["Sn", "2a", 0, 0, 0], ["Cl", "4e", 0, 0, 0.1775], ["F", "4c", 0, 0.5, 0]], "relaxed_in": "r²SCAN+rVV10", "starting_structure": "a calculated one from the Alexandria database"}, "values": {"r²SCAN_gap_without_the_coupling_eV": 1.84, "r²SCAN_gap_with_the_coupling_eV": 1.59, "valence_top_at": "zone-boundary point k = (0.5, 0.5, 0)", "conduction_bottom_at": "near k = (0.44, 0, 0.48)", "valence_spin_splitting_meV": 0, "valence_spin_splitting_coefficient_α_eV_Å": 0, "conduction_spin_splitting_meV": 0, "conduction_spin_splitting_coefficient_α_eV_Å": 0}, "ground_state": {"method": "r²SCAN+rVV10", "program": "dft", "energy_above_hull_meV_per_atom": 92, "magnetic_order": "none"}, "notes_on_the_results": {"notes": ["Without the coupling, neither edge is a threefold level that lies clear of the other bands, so no split-off energy is given."]}, "run_times": {"this_property": ["r²SCAN single point, 2 runs (7 atoms): 3 s (75 k-points) and 5 s (243 k-points) on 4 vCPUs.", "r²SCAN single point with band energies, 3 runs (7 atoms, 75 k-points): from 4 s (bands at 11 k-points) to 8 s (bands at 56 k-points) on 4 vCPUs (Intel Xeon), summing to 18 s.", "r²SCAN+SOC single point with band energies (7 atoms, 75 k-points, with a search for the band edges over many further k-points): 8 s on 16 vCPUs (Intel Xeon).", "Together these used 3.9 vCPU-minutes."]}}